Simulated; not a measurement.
{"formula": "Ac2Cu2O5", "space_group": "C2/m", "property": "orbital make-up of the electronic states", "method": {"name": "r²SCAN+U (U = 3 eV on Cu), with Löwdin's projections of the states", "program": "our DFT code", "known_error": "In our tests on eleven compounds of Cr to Ni, VASP's U, which acts on other orbitals than our DFT code's, gave the d states 1 to 9 points more of the valence edge, in one made the lowest empty state another band's, and moved the d states' centre up by up to 0.4 eV and the anion's p down by up to 0.6 in the five where those were compared, while another choice of orbitals often changes a share by 10 to 60% of itself."}, "notes": ["Our DFT code projects the states on free atoms' orbitals, made orthogonal by Löwdin's method, and our own script averages over energy, so counts and shares are approximate.", "A shell's centre is the mean energy of the middle 80% of its filled states, over all its element's atoms, and its marks are the means around their 10% and 90% points. Its count includes its share of the bonds, so a formally empty shell has one too.", "What a shell has below the lowest energy that is counted, as in the 2s bands of N, O and F, is left out, so its count can be short.", "Energies are from the valence-band top, and states are counted down to −12 eV. A shell may have gaps between its marks, so its centre is a mean and needn't be a level. Weight in a distant band can pull a mark far out, and the centre too.", "The U lowers the filled states of the shell that it acts on and raises the empty ones, so these figures depend on its size.", "The shares of the highest filled and the lowest empty state are means over any states that are degenerate with them. Those within 0.3 eV can differ, since a flatter band nearby can outweigh that state.", "The rest of the states lies in shells that aren't named, such as most elements' outer s, or in no orbital, as between the atoms. Most metals' empty p shells aren't projected on, so their neighbours' counts and shares take in part of that weight.", "The d shell of Ac is wide enough to take in part of the neighbours' states, so its weight in the filled states can be too high.", "The f shell of Ac is empty in the free atom, so its count is mixed in from other states, and its weight in the filled states depends much on the projection.", "The values leave out spin–orbit coupling.", "The remaining notes are on the crystal's structure and ground state.", "In our tests on ten oxides and oxychlorides of divalent Cu, the gap in r²SCAN with a U missed measured ones by 0.4 eV on average, and was from 1.0 too narrow to 0.4 too wide.", "r²SCAN+U can choose the wrong magnetic order, or give one to a crystal that really has none."], "caution": "The crystal's structure or ground state is in some doubt; see the notes after the results.", "structure": {"cell": {"a": 13.382, "b": 4.142, "c": 5.237, "beta": 107.88}, "sites": [["Cu", "4i", 0.0923, 0, 0.7843], ["Ac", "4i", 0.3802, 0, 0.6887], ["O", "2a", 0, 0, 0], ["O", "4i", 0.1813, 0, 0.5711], ["O", "4i", 0.4149, 0, 0.2183]], "relaxed_in": "r²SCAN+U (U = 3 eV on Cu)", "starting_structure": "a calculated one from the Alexandria database"}, "values": {"filled_shells": {"Cu 3d": {"electrons_per_atom": 9.3, "centre_eV": -3.71, "lower_mark_eV": -5.1, "upper_mark_eV": -1.6}, "Ac 6d": {"electrons_per_atom": 1.1, "centre_eV": -2.56, "lower_mark_eV": -4.7, "upper_mark_eV": -1.0}, "Ac 5f": {"electrons_per_atom": 0.4, "centre_eV": -2.04, "lower_mark_eV": -4.7, "upper_mark_eV": -0.6}, "O 2p": {"electrons_per_atom": 4.8, "centre_eV": -2.04, "lower_mark_eV": -4.6, "upper_mark_eV": -0.6}}, "shares_within_0.3_eV_of_the_valence_band_top_percent": {"O 2p": 74, "Cu 3d": 18, "Ac 5f": 2, "Ac 6d": 1, "the rest": 5}, "shares_within_0.3_eV_of_the_conduction_band_bottom_percent": {"Cu 3d": 56, "O 2p": 32, "Ac 6d": 2, "Ac 5f": 1, "the rest": 9}, "shares_of_the_highest_filled_state_percent": {"O 2p": 74, "Cu 3d": 19, "Ac 5f": 1, "Ac 6d": 1, "the rest": 4}, "shares_of_the_lowest_empty_state_percent": {"Cu 3d": 56, "O 2p": 29, "Ac 6d": 3, "Ac 5f": 1, "the rest": 11}}, "ground_state": {"method": "r²SCAN+U", "program": "our DFT code", "energy_above_hull_meV_per_atom": 44, "magnetic_order": "antiferromagnetic"}, "notes_on_the_results": {"notes": ["The remaining notes are on the crystal's structure and ground state.", "The electrons with a U may settle in several states, and this is the lowest that a search found in this cell."]}, "run_times": {"this_property": ["Our DFT code, r²SCAN+U single point with density of states (18 atoms, 80 k-points, 693-point k-mesh for the density of states, spin-polarised): 2.6 min on 16 vCPUs (Intel Xeon)."]}}